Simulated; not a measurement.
{"formula": "CaY2Ge4O12", "space_group": "Cmme", "property": "Bader charges", "method": {"name": "r²SCAN, with Bader's analysis of the density", "program": "our DFT code", "known_error": "In our tests on over 100 crystals, our DFT code's and VASP's mean charges of an element differed by 0.01 e in the median, and by about 0.3 e at most, in perchlorates, where our DFT code's match a calculation with all the electrons."}, "notes": ["A Bader charge is not an oxidation state: in a salt it's usually smaller, and in an alloy it also counts how the atoms share the space.", "Our own script averages the atoms' charges, and gives any maximum of the density on a bond between two like atoms of a non-metal or metalloid to those atoms.", "The remaining notes are on the crystal's structure and ground state.", "The gap in r²SCAN is typically 20 to 30% too narrow, by our tests."], "structure": {"cell": {"a": 14.159, "b": 14.182, "c": 5.071}, "sites": [["Ca", "4c", 0, 0, 0], ["Y", "4a", 0.25, 0, 0], ["Y", "4e", 0.25, 0.25, 0], ["Ge", "16o", 0.1141, 0.1356, 0.4959], ["O", "8m", 0, 0.1304, 0.6478], ["O", "8n", 0.126, 0.25, 0.336], ["O", "16o", 0.1224, 0.0546, 0.2465], ["O", "16o", 0.1927, 0.1347, 0.7572]], "relaxed_in": "r²SCAN", "starting_structure": "a calculated one from the Materials Project"}, "values": {"mean_charges_e": {"Ca": 1.64, "Y": 2.32, "Ge": 2.48, "O": -1.35}, "mean_basin_volumes_Å3": {"Ca": 12.1, "Y": 12.4, "Ge": 7.7, "O": 15.4}}, "ground_state": {"method": "r²SCAN", "program": "our DFT code", "energy_above_hull_meV_per_atom": 14, "magnetic_order": "none"}, "run_times": {"this_property": ["Our DFT code, r²SCAN single point with Bader charges (38 atoms, 72 k-points): 18 s on 16 vCPUs (AMD EPYC)."]}}